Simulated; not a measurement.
{"title": "the dangling bond of (*Ge)₂(*SiH)Ge• taking F from NF₃, on Si₀.₅Ge₀.₅(100)-(2×1), with one H on each dimer atom", "sort": "a dangling bond's halogenation", "process": "chemical etching, by neutral molecules or atoms in a vacuum, with no ions, light or solvent", "equation": "(*Ge)₂(*SiH)Ge• + NF₃(g) → (*Ge)₂(*SiH)GeF + NF₂(g)", "notation": "A star marks an atom that is bound to the rest of the solid, a dot a dangling bond, and (g) one molecule or atom in the gas.", "surface": "Si₀.₅Ge₀.₅(100)-(2×1), with one H on each dimer atom. On the reacting Ge atom, H was taken off, which leaves a dangling bond.", "molecules": ["NF₃, nitrogen trifluoride"], "series": [{"series": "A dangling bond takes a halogen from a molecule (the surface: Si₀.₅Ge₀.₅(100)-(2×1), with one H on each dimer atom; the site: 1; the atom's end groups: none; the atom's bonds to the solid: 3)", "what_changes": "the etchant", "here": "NF₃"}, {"series": "A dangling bond takes a halogen from a molecule (the etchant: NF₃; the atom's end groups: none; the atom's bonds to the solid: 3)", "what_changes": "the surface and its site", "here": "Si₀.₅Ge₀.₅(100)-(2×1), with one H on each dimer atom; site 1; (*Ge)₂(*SiH)Ge"}], "method": {"slab": "The slab was cut from the bulk crystal, with 7 atomic layers and an H-capped back. The lowest 2 layers and their H are held. For this record DFT relaxed all but the 32 held atoms of the slab's 79 (Ge₂₈Si₂₈H₂₃), in a periodic cell of 11.07 by 11.07 Å at 90° (1.22 nm²) that is 30 Å high. The cell's sides and the held atoms' places were set beforehand, with our DFT code, another plane-wave PAW code.", "dft": "Plane-wave PAW DFT in VASP 6.6.1, with a cutoff of 500 eV, a 2×2 mesh of k-points shifted from Γ by 0.5 and 0.5 of a step, Gaussian smearing of 0.01 eV and a dipole correction. Each gas is one molecule in a box, at the same cutoff. The PAW datasets are VASP's F_GW_new, Ge_GW, Ge_d, H_GW, N_GW_new and Si, whose projectors are applied in real space on slabs. Of an element's two, the one with the d shell as valence is for its atoms in the bonds that the search named, those that leave, those bound to N, O or F before the step, and a gas's. Structures were converged on r²SCAN+rVV10's own forces, to 0.03 eV/Å unless a doubt says otherwise, by our optimiser, in which a learned potential only chooses the next point. Each energy is then a single point from a fresh start, with its total moment held at a whole number. Where a closed shell on a slab had orbitals that polarise easily, or a narrow gap, a start with opposed moments was tried too, and a triplet if that won, if the gap was narrow or, in r²SCAN+rVV10, if one atom had filled and empty levels close together. A molecule with a small gap was tried at other total moments. Other methods began from r²SCAN+rVV10's moments, and on a slab kept an open shell's total. The lowest state is given, and that search can miss a lower one. The values in HSE06-D3(BJ), rev-vdW-DF2 and RPBE are such single points on r²SCAN+rVV10's structures, and not those methods' own minima or saddles. RPBE has no dispersion term, so can put a state that dispersion binds, as it does a large adsorbed molecule, far too high. The values on a finer k-mesh are single points on the same structures. Short launches in RPBE start each run, seed its spins, and print the charges of r²SCAN+rVV10's orbitals, which they then hold still. Their energies and forces, of which VASP can warn, aren't used. HSE06's exact exchange is on VASP's coarser grid (PRECFOCK = Fast), which by an estimate puts about 1% of such cases off by 0.02 to 0.05 eV, or over 10% of a small value.", "search": "Paths were searched with the potential PET-MAD (PET-MAD-S 1.6, learned from r²SCAN without spin), with D3(BJ) added. From 1 choice of reacting atoms it relaxed 112 poses with the bonds half made, tried to climb from 16 of them to saddles, and drove the bonds from 10 other starts, and found 12 paths, repeats included. 3 of the lowest paths were then tried in DFT. The record gives one that runs downhill from the gas if there is one, and otherwise the lowest, preferring those without side reactions. Each saddle has a negative curvature in DFT, and was followed down on both sides. A lower path, or another reaction altogether, may exist. Any barrier between the gas and the path's start wasn't searched for in DFT. Beside those counts, a second search from 40 new starts, with another learned potential, offered DFT no further path. The lowest product was also sought by a second search, from new starts.", "clusters": "A value “on a cluster” is the slab's in HSE06-D3(BJ), plus the named method's less HSE06-D3(BJ)'s on H9F3Ge3NSi, which is cut from each structure around the reacting atoms, with H on its 8 cut bonds. A gas is its own cluster. Those runs are PySCF's, all-electron and scalar-relativistic (X2C), with density fitting and no counterpoise correction. The functionals are in x2c-TZVPPall with added diffuse functions, and the VV10 and rVV10 terms are evaluated on densities that were converged without them. Whatever the cluster leaves out, such as most of a molecule's binding by dispersion, stays the hybrid's. As a test of the cut, the change from r²SCAN+rVV10 to HSE06-D3(BJ) in the barrier differs by 0.01 eV between cluster and slab, or 6% of that value. In six steps of deposition, ωB97M-V's values on a cluster lay a mean 0.07 eV (6%) from its values on the whole slab in our DFT code, mostly binding more, and 0.19 eV (25%) for one adsorption.", "zero_point_terms": "They are harmonic, from the vibrations of 9 atoms at and around the reacting bonds, with all the others held. DFT's are from central differences of 0.03 Å, which soften the turning of an X–H, so that a free H₂'s or HF's reads up to about 200i cm⁻¹. "}, "known_errors": ["For five abstractions of H from silanes and germane by H or Br atoms in the gas, whose measured activation energies are 0.03 to 0.22 eV, r²SCAN+rVV10 and HSE06-D3(BJ) gave no barrier, and CCSD(T) on r²SCAN+rVV10's paths was 67% too low, so all missed our mark. These checks, and any counts of repeated searches, are from calculations in our DFT code, another code. The quickest 26 of 28 steps that were searched afresh in both codes had the same sort of outcome, though in one a search found only a part of the path. Their r²SCAN+rVV10 barriers and other energies differed by a mean 0.018 eV (under 2%), and by at most 0.05 eV but for two reaction energies (0.13 and 0.28 eV), whose searches probably found different products. The other 2 weren't compared.", "In a random 44 steps with a whole barrier, a harder search from another seed moved that by a mean 0.04 eV (3%), and lowered no highest saddle by over 0.05 eV, but in two it found only a barrier 0.3 or 0.5 eV (5 or 48%) higher. Of eight with a partial or stray path, it lowered one by 1.05 eV (75% of those barriers' mean). Of 11 with no barrier, it gave a saddle in one. ", "Energies are electronic ones, extrapolated to no smearing, with no zero-point, thermal or entropy terms and no spin–orbit coupling. They hold for this slab and coverage, and the slab's size wasn't varied for this case."], "doubts": ["Semilocal DFT spreads an unpaired electron too widely, which usually lowers a radical's barriers, and can remove them.", "The alloy is one random arrangement, with each layer half Ge and every dimer Si–Ge, whereas Ge gathers at a real face."], "reacting_bonds": {"mechanism_searched": "The reacting Ge atom takes F from the molecule, whose rest leaves as a radical.", "site_and_mechanism": "directly", "bonds_to_form": ["Ge52–F81"], "bonds_to_break": ["F81–N80"]}, "outcome": "One saddle was found on the path. The step's largest rise is from the path's end to the products apart.", "values": [{"quantity": "barrier", "definition": "The energy of the saddle less that of the adsorbed complex. The path itself starts 0.04 eV above the latter, and no barrier between those two was calculated.", "eV": {"r²SCAN+rVV10": 0.16, "HSE06-D3(BJ)": 0.32, "rev-vdW-DF2": 0.06, "RPBE": 0.06, "ωB97M-V on a cluster": 0.43, "r²SCAN+rVV10 on a finer k-mesh": 0.16}, "agreement": "The slab's 3 methods with dispersion span 0.26 eV, or 162% of r²SCAN+rVV10's value.", "zero_point_term_to_add_eV": {"r²SCAN+rVV10": -0.05}}, {"quantity": "saddle's energy from the gas", "definition": "The energy of the saddle less that of the reactants apart. It's negative where the saddle lies below the gas's level.", "eV": {"r²SCAN+rVV10": -0.01, "HSE06-D3(BJ)": 0.19, "rev-vdW-DF2": -0.1, "RPBE": 0.17, "ωB97M-V on a cluster": 0.29, "r²SCAN+rVV10 on a finer k-mesh": -0.01}, "agreement": "The slab's 3 methods with dispersion disagree on the sign, and span 0.29 eV.", "zero_point_term_to_add_eV": {"r²SCAN+rVV10": -0.04}}, {"quantity": "reverse barrier", "definition": "The energy of the saddle less that of the path's end.", "eV": {"r²SCAN+rVV10": 2.49, "HSE06-D3(BJ)": 2.59, "rev-vdW-DF2": 2.13, "RPBE": 2.11, "ωB97M-V on a cluster": 2.74, "r²SCAN+rVV10 on a finer k-mesh": 2.49}, "agreement": "The slab's 3 methods with dispersion span 0.46 eV, or 18% of r²SCAN+rVV10's value.", "zero_point_term_to_add_eV": {"r²SCAN+rVV10": -0.01}}, {"quantity": "largest rise", "definition": "Each method's own largest rise from one state to a later one, between the reactants and the products, among the states that it calculated. In r²SCAN+rVV10 it's from the path's end to the products apart.", "eV": {"r²SCAN+rVV10": 0.21, "HSE06-D3(BJ)": 0.32, "rev-vdW-DF2": 0.16, "RPBE": 0.17, "ωB97M-V on a cluster": 0.43, "r²SCAN+rVV10 on a finer k-mesh": 0.21}, "agreement": "The slab's 3 methods with dispersion span 0.16 eV, or 76% of r²SCAN+rVV10's value.", "zero_point_term_to_add_eV": {"r²SCAN+rVV10": -0.03}}, {"quantity": "adsorption energy", "definition": "The energy of the adsorbed complex less that of the reactants apart. It's negative where the gas binds, before it reacts. Only places near the reacting sites were searched.", "eV": {"r²SCAN+rVV10": -0.17, "HSE06-D3(BJ)": -0.14, "rev-vdW-DF2": -0.15, "RPBE": 0.11, "ωB97M-V on a cluster": -0.14, "r²SCAN+rVV10 on a finer k-mesh": -0.17}, "agreement": "The slab's 3 methods with dispersion agree on the sign, and span 0.03 eV, or 18% of r²SCAN+rVV10's value. RPBE, without dispersion, has the opposite sign to r²SCAN+rVV10.", "zero_point_term_to_add_eV": {"r²SCAN+rVV10": 0.02}}, {"quantity": "reaction energy", "definition": "The energy of the products apart less that of the reactants apart. It's negative where the step releases energy. The surface after was relaxed from this path's end, and may not be in its lowest form.", "eV": {"r²SCAN+rVV10": -2.29, "HSE06-D3(BJ)": -2.27, "rev-vdW-DF2": -2.08, "RPBE": -2.1, "ωB97M-V on a cluster": -2.29, "r²SCAN+rVV10 on a finer k-mesh": -2.29}, "agreement": "The slab's 3 methods with dispersion agree on the sign, and span 0.21 eV, or 9% of r²SCAN+rVV10's value. RPBE, without dispersion, has the same sign as r²SCAN+rVV10.", "zero_point_term_to_add_eV": {"r²SCAN+rVV10": -0.05}}, {"quantity": "reaction energy before anything leaves", "definition": "The energy of the path's end less that of the reactants apart.", "eV": {"r²SCAN+rVV10": -2.5, "HSE06-D3(BJ)": -2.4, "rev-vdW-DF2": -2.23, "RPBE": -1.95, "ωB97M-V on a cluster": -2.44, "r²SCAN+rVV10 on a finer k-mesh": -2.5}, "agreement": "The slab's 3 methods with dispersion agree on the sign, and span 0.27 eV, or 11% of r²SCAN+rVV10's value. RPBE, without dispersion, has the same sign as r²SCAN+rVV10.", "zero_point_term_to_add_eV": {"r²SCAN+rVV10": -0.02}}, {"quantity": "desorption energy of what leaves", "definition": "The energy of the products apart less that of the path's end. It includes the surface's relaxation afterwards, and no barrier to it was searched for.", "eV": {"r²SCAN+rVV10": 0.21, "HSE06-D3(BJ)": 0.13, "rev-vdW-DF2": 0.16, "RPBE": -0.16, "ωB97M-V on a cluster": 0.15, "r²SCAN+rVV10 on a finer k-mesh": 0.21}, "agreement": "The slab's 3 methods with dispersion agree on the sign, and span 0.08 eV, or 38% of r²SCAN+rVV10's value. RPBE, without dispersion, has the opposite sign to r²SCAN+rVV10.", "zero_point_term_to_add_eV": {"r²SCAN+rVV10": -0.03}}], "rate_constants": {"about": "log₁₀ of rates in s⁻¹ over one saddle at one site, by harmonic transition-state theory. Each takes its method's energies, and r²SCAN+rVV10's quantum vibrations of the atoms that the zero-point terms cover, with those under 50 cm⁻¹ raised to that. The spread is that of the methods with dispersion. It isn't the whole error, since tunnelling, other paths, anharmonic motion and the other atoms' entropy are left out. None is given where a barrier is too low for the theory, or from a molecule that the method binds by under 3kT. They haven't been checked against measurements, and aren't rates of growth or etching.", "tables": [{"of": "From the gas over the saddle. It's for a free site and an ideal gas at 1 Torr, and holds while adsorbed molecules mostly desorb again. None is given where they would mostly fill the site.", "rates": [{"celsius": 25, "log10_per_second": {"r²SCAN+rVV10": 2.7, "HSE06-D3(BJ)": -0.6, "rev-vdW-DF2": 4.2, "RPBE": -0.2, "ωB97M-V on a cluster": -2.4}, "spread_in_decades": 6.6}, {"celsius": 250, "log10_per_second": {"r²SCAN+rVV10": 3.0, "HSE06-D3(BJ)": 1.1, "rev-vdW-DF2": 3.8, "RPBE": 1.3, "ωB97M-V on a cluster": 0.0}, "spread_in_decades": 3.8}, {"celsius": 600, "log10_per_second": {"r²SCAN+rVV10": 3.3, "HSE06-D3(BJ)": 2.2, "rev-vdW-DF2": 3.8, "RPBE": 2.3, "ωB97M-V on a cluster": 1.6}, "spread_in_decades": 2.2}]}, {"of": "From the adsorbed complex over the saddle. The molecule can desorb instead, so this doesn't rank gases by how readily they react.", "rates": [{"celsius": 25, "log10_per_second": {"r²SCAN+rVV10": 10.7, "HSE06-D3(BJ)": 7.9, "rev-vdW-DF2": null, "RPBE": null, "ωB97M-V on a cluster": 6.1}}, {"celsius": 250, "log10_per_second": {"r²SCAN+rVV10": 11.7, "HSE06-D3(BJ)": null, "rev-vdW-DF2": null, "RPBE": null, "ωB97M-V on a cluster": null}}]}, {"of": "Backwards from the path's end over the saddle. The molecule can desorb instead, so this doesn't rank gases by how readily they react.", "rates": [{"celsius": 25, "log10_per_second": {"r²SCAN+rVV10": -29.4, "HSE06-D3(BJ)": -31.0, "rev-vdW-DF2": -23.4, "RPBE": null, "ωB97M-V on a cluster": -33.5}, "spread_in_decades": 10.1}, {"celsius": 250, "log10_per_second": {"r²SCAN+rVV10": -11.3, "HSE06-D3(BJ)": null, "rev-vdW-DF2": null, "RPBE": null, "ωB97M-V on a cluster": null}}]}]}, "notes": ["A separate search over sites and conformers found no product of this equation alone that lies more than 0.05 eV below this path's."], "states": {"about": "All of these are r²SCAN+rVV10's, unless a key names another method. An atom's number is its place in the cell, and a bonded neighbour is any atom within about 1.3 times the sum of the covalent radii, which at a saddle can be a mere contact. Energies count from the surface before the step, with any arriving gas far away. An imaginary wavenumber is from DFT's curvature along a direction that the optimiser's model gave, so its size is roughly a lower limit. Stiff vibrations are the harmonic ones above 1300 cm⁻¹, of the atoms around the reacting bonds alone. An atom's moment is that within its Voronoi cell. A slab's gap and edges are those of the whole thin slab at its k-points, surface states and underside included, so they aren't the material's own. Those points omit Γ, so they can overstate even the slab's gap, and serve only to compare states. Where a molecule has no bound empty level, its LUMO is a state of its box. The dipole is the whole cell's, and is positive where its positive end is on top. Bader's charges are left out where their basins were doubtful, and on a slab with covalent bonds between like atoms, where their signs can mislead. Hirshfeld's are on another scale, and are usually several times smaller. ", "in_order": [{"state": "the surface before the step", "is": "a minimum", "stiff_vibrations_per_cm": [2156], "bonded_neighbours_Å": {"Ge52": "Ge44 2.45, Ge45 2.46, Si49 2.46"}, "hirshfeld_charges_e": {"Ge52": 0.01}, "moments_muB": {"cell": 1.0, "Ge52": 0.59}, "gap_eV": {"r²SCAN+rVV10": 0.89, "HSE06-D3(BJ)": 1.23}, "band_edges_from_the_vacuum_eV": {"r²SCAN+rVV10": {"highest_filled": -5.0, "lowest_empty": -4.11}, "HSE06-D3(BJ)": {"highest_filled": -5.16, "lowest_empty": -3.93}}, "dipole_e_Å": -0.01}, {"state": "the arriving gas", "is": "a molecule of NF₃", "lengths_Å": {"F81–N80": 1.38}, "bonded_neighbours_Å": {"N80": "F83 1.38, F82 1.38, F81 1.38", "F81": "N80 1.38"}, "hirshfeld_charges_e": {"N80": 0.21, "F81": -0.07}, "homo_lumo_gap_eV": {"r²SCAN+rVV10": 8.01, "HSE06-D3(BJ)": 9.67}}, {"state": "the adsorbed complex", "is": "a minimum off the path, the lowest that was found with the gas whole, which may lie at another site", "energy_eV": -0.17, "lengths_Å": {"F81–N80": 1.38, "N80–Ge52": 3.62, "F83–H78": 2.8}, "stiff_vibrations_per_cm": [2159], "bonded_neighbours_Å": {"Ge52": "Ge44 2.45, Ge45 2.45, Si49 2.46", "H78": "Si55 1.49", "N80": "F83 1.38, F81 1.38, F82 1.39", "F81": "N80 1.38", "F83": "N80 1.38"}, "hirshfeld_charges_e": {"Ge52": 0.01, "H78": -0.08, "N80": 0.22, "F81": -0.06, "F83": -0.06}, "moments_muB": {"cell": 1.0, "Ge52": 0.56}, "gap_eV": {"r²SCAN+rVV10": 0.88, "HSE06-D3(BJ)": 1.23}, "dipole_e_Å": -0.04}, {"state": "the path's start", "is": "a minimum", "energy_eV": -0.13, "lengths_Å": {"Ge52–F81": 3.39, "F81–N80": 1.39}}, {"state": "the saddle", "is": "a saddle", "energy_eV": -0.01, "lengths_Å": {"Ge52–F81": 2.57, "F81–N80": 1.55}, "angles_deg": {"N80–F81–Ge52": 171}, "imaginary_wavenumber_per_cm": 442, "stiff_vibrations_per_cm": [2160], "bonded_neighbours_Å": {"Ge52": "Ge44 2.44, Ge45 2.45, Si49 2.47", "N80": "F83 1.36, F82 1.37, F81 1.55", "F81": "N80 1.55"}, "hirshfeld_charges_e": {"Ge52": 0.05, "N80": 0.2, "F81": -0.14}, "moments_muB": {"cell": 1.0, "Ge52": 0.44, "N80": 0.15}, "gap_eV": {"r²SCAN+rVV10": 0.81, "HSE06-D3(BJ)": 1.13}, "dipole_e_Å": -0.03}, {"state": "the path's end", "is": "a minimum", "energy_eV": -2.5, "lengths_Å": {"Ge52–F81": 1.77, "F81–N80": 2.88}, "stiff_vibrations_per_cm": [2168], "bonded_neighbours_Å": {"Ge52": "F81 1.77, Ge44 2.44, Ge45 2.45, Si49 2.46", "N80": "F83 1.35, F82 1.37", "F81": "Ge52 1.77"}, "hirshfeld_charges_e": {"Ge52": 0.18, "N80": 0.13, "F81": -0.26}, "moments_muB": {"cell": 1.0, "N80": 0.8, "F83": 0.11}, "gap_eV": {"r²SCAN+rVV10": 1.38, "HSE06-D3(BJ)": 2.04}, "dipole_e_Å": -0.18}, {"state": "the surface after the step", "is": "a minimum", "lengths_Å": {"Ge52–F81": 1.77}, "stiff_vibrations_per_cm": [2169], "bonded_neighbours_Å": {"Ge52": "F81 1.77, Ge44 2.44, Ge45 2.45, Si49 2.46", "F81": "Ge52 1.77"}, "hirshfeld_charges_e": {"Ge52": 0.18, "F81": -0.26}, "gap_eV": {"r²SCAN+rVV10": 1.65, "HSE06-D3(BJ)": 2.04}, "band_edges_from_the_vacuum_eV": {"r²SCAN+rVV10": {"highest_filled": -5.38, "lowest_empty": -3.73}, "HSE06-D3(BJ)": {"highest_filled": -5.59, "lowest_empty": -3.55}}, "dipole_e_Å": -0.22}, {"state": "the leaving gas", "is": "a molecule of NF₂", "bonded_neighbours_Å": {"N80": "F82 1.36, F83 1.36"}, "hirshfeld_charges_e": {"N80": 0.12}, "moments_muB": {"molecule": 1.0, "N80": 0.79}, "homo_lumo_gap_eV": {"r²SCAN+rVV10": 3.43, "HSE06-D3(BJ)": 5.02}}]}, "structures": {"about": "Positions in Å of the reacting groups and the atoms that hold them, with the vacuum along +z. The minima and saddles are r²SCAN+rVV10's. The slab is periodic in its plane, so two bonded atoms may be printed a cell apart.", "the path's start": "Ge44 6.84 1.43 13.95; Ge45 9.64 4.23 13.87; Si49 6.05 5.09 15.12; Ge52 7.77 3.33 15.19; N80 9.48 0.41 18.55; F81 9.05 1.37 17.64; F82 8.82 -0.72 18.08; F83 8.72 0.73 19.66", "the saddle": "Ge44 6.83 1.43 13.94; Ge45 9.65 4.23 13.86; Si49 6.05 5.10 15.13; Ge52 7.77 3.33 15.15; N80 9.23 0.87 18.09; F81 8.70 1.91 17.07; F82 8.58 -0.26 17.64; F83 8.50 1.20 19.19", "the path's end": "Ge44 6.81 1.40 13.95; Ge45 9.66 4.24 13.87; Si49 6.04 5.11 15.13; Ge52 7.75 3.34 15.11; N80 8.64 0.36 17.87; F81 8.21 2.98 16.78; F82 8.32 0.06 16.57; F83 7.44 0.61 18.43"}, "run_times": ["search for the step's paths with the learned potential PET-MAD and D3(BJ) (83 atoms): 1,254 s on 16 vCPUs (AMD EPYC).", "starts for a second search with the learned potential PET-MAD and D3(BJ) (83 atoms): 150 s on 8 vCPUs (Intel Xeon).", "searches for saddles and their ends with a learned potential, and not DFT (83 atoms): 40 s on one shared H100.", "search for the lowest product with the learned potential PET-MAD and D3(BJ) (83 atoms): 88 s on 16 vCPUs (AMD EPYC).", "first guesses at the step's saddles with the learned potential PET-MAD and D3(BJ) (83 atoms): 270 s on 16 vCPUs (AMD EPYC).", "relaxations with a learned potential, and not DFT (80 atoms): 12 s on one shared H100.", "checks of the proposed structures with the learned potential PET-MAD and D3(BJ) (83 atoms): 27 s on 8 vCPUs (AMD EPYC).", "single points of a molecule or a capped cluster in HSE06-D3(BJ), ωB97M-V, r²SCAN+rVV10, in a triple-zeta basis, in PySCF, 7 runs (3 to 17 atoms): 16 to 546 s each on 8 vCPUs (AMD EPYC, Intel Xeon)."]}